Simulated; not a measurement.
{"formula": "Ag2S", "space_group": "Cmcm", "property": "spin–orbit splittings at the band edges", "method": {"name": "r²SCAN with spin–orbit coupling", "program": "dft", "known_error": "In our tests on 11 semiconductors with no atom heavier than tellurium, r²SCAN's split-off energies were typically 5% under the measured ones (in Carrier and Wei, arXiv:cond-mat/0403409), while its gaps are usually too narrow, and its spin splittings have had only one test against measurement (Sakano et al., arXiv:1205.3005)."}, "notes": ["The bands, and so the gap, were made self-consistent with spin–orbit coupling, with no atom moved.", "The crystal has an inversion, which with time reversal keeps every level twofold, so no band's spins are split.", "Coordinates of k are in the reciprocal axes of the conventional cell.", "The remaining notes are on the crystal's structure and ground state.", "r²SCAN puts Cu's and Ag's filled d levels too high, so such a compound's gap is typically 0.6 to 1.1 eV too narrow, and can close."], "caution": "The crystal's structure or ground state is in some doubt; see the notes after the results.", "values": {"r²SCAN_gap_without_the_coupling_eV": 1.49, "r²SCAN_gap_with_the_coupling_eV": 1.48, "valence_top_at": "zone-boundary point k = (0.5, 0.5, 0)", "conduction_bottom_at": "near k = (0, 0.08, 0)", "valence_spin_splitting_meV": 0, "valence_spin_splitting_coefficient_α_eV_Å": 0, "conduction_spin_splitting_meV": 0, "conduction_spin_splitting_coefficient_α_eV_Å": 0}, "measured": ["Measured on Ag2S (P21/c): band gap 0.92 eV.", "Measured on Ag2S (P21/c): band gap 1.1 eV (approximate).", "Measured on Ag2S (α, monoclinic): band gap 1.0 eV (298 K, approximate value)."], "structure": {"cell": {"a": 4.76, "b": 6.962, "c": 7.381}, "sites": [["Ag", "4a", 0, 0, 0], ["Ag", "4c", 0, 0.387, 0.25], ["S", "4c", 0, 0.7751, 0.25]], "relaxed_in": "r²SCAN", "starting_structure": "a calculated one from the Materials Project"}, "ground_state": {"method": "r²SCAN", "program": "dft", "energy_above_hull_meV_per_atom": 0, "magnetic_order": "none"}, "notes_on_the_results": {"notes": ["Without the coupling, neither edge is a threefold level that lies clear of the other bands, so no split-off energy is given.", "The remaining notes are on the crystal's structure and ground state.", "Only estimates put some other structures of this formula higher, so one may still be lower. They rest partly on a stored DFT result in the DFT code's r²SCAN+rVV10, shifted by a fit to the scale of the DFT code's r²SCAN, and partly on a structure that a learned potential relaxed, and DFT didn't."]}, "run_times": {"this_property": ["r²SCAN+SOC single point with band energies (6 atoms, 96 k-points, with a search for the band edges over many further k-points): 9 s on 16 vCPUs (AMD EPYC)."]}}